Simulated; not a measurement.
{"formula": "CdP4", "space_group": "P2_1/c", "property": "an insulator's gap by self-consistent GW, the same whatever the starting functional", "method": {"name": "QSGW, starting from the crystal as relaxed in r²SCAN", "program": "VASP 6.6.1; our DFT code", "as_run": ["QSGW, by VASP on top of our DFT code's G₀W₀, on the structure that r²SCAN relaxed in our DFT code, without spin–orbit coupling or phonons. Starting from HSE06, the levels and orbitals are iterated in both G and the screening."], "by_quantity": ["band gap, least direct gap: QSGW"], "in_general": "Quasiparticle self-consistent GW iterates the levels and orbitals until they reproduce themselves, so it doesn't depend on the starting functional. Its screening lacks the attraction between electrons and holes and is too weak, so its gaps were 0.55 eV wider than measured ones on average over 154 crystals (Großmann and colleagues, 2025). Spin–orbit coupling and phonons, which both narrow gaps, are left out. Our DFT code calculates the first step and VASP the further cycles. Our own scripts extrapolate the first step in plane waves and k-points, add the cycles' change, corrected for their coarse mesh, and interpolate onto denser bands."}, "notes": ["QSGW, by VASP on top of our DFT code's G₀W₀, on the structure that r²SCAN relaxed in our DFT code, without spin–orbit coupling or phonons. Starting from HSE06, the levels and orbitals are iterated in both G and the screening."], "values": {"band_gap_by_QSGW_in_eV": 1.22, "least_direct_gap_by_QSGW_in_eV": 1.39}, "structure": {"cell": {"a": 5.29, "b": 5.176, "c": 7.662, "beta": 99.48}, "sites": [["Cd", "2a", 0, 0, 0], ["P", "4e", 0.2622, 0.2104, 0.7517], ["P", "4e", 0.3995, 0.602, 0.1002]], "relaxed_in": "r²SCAN", "starting_structure": "a measured one from the Crystallography Open Database"}, "notes_on_the_results": {"notes": ["Band gap by QSGW: 1.22 eV, indirect, from Γ to a point near k = (0.11, 0, −0.18). At their nearest, the two edges' k-points lie 0.18 Å⁻¹ apart. The least direct gap is 1.39 eV, at a point near k = (0.04, 0, −0.04). Here k is in the reciprocal axes of the conventional cell.", "Between the two edge states HSE06 gives a gap of 1.03 eV, one step of GW from it gives 1.18 and QSGW gives 1.22."], "on_the_method": {"caveats": ["The numerical error is about ±0.09 eV, its largest part from the first step's extrapolations."], "uncertainty_of_the_calculation": {"band gap": "0.09 eV"}}}, "run_times": {"this_calculation": ["Our DFT code, G₀W₀@HSE06 quasiparticle energies with their ground state (10 atoms, 36 k-points, 510 bands, 100 eV screening cutoff): 7.7 min on 16 vCPUs (Intel Xeon).", "Our DFT code, G₀W₀@HSE06 quasiparticle energies with their ground state (10 atoms, 72 k-points, 510 bands, 100 eV screening cutoff): 35 min on 60 vCPUs (AMD EPYC).", "Our DFT code, G₀W₀@r²SCAN quasiparticle energies with their ground state, 3 runs (10 atoms, 4 k-points): from 31 s (510 bands, 100 eV screening cutoff) to 2.0 min (1,036 bands, 165 eV screening cutoff) on 4 vCPUs, summing to 3.5 min.", "Our DFT code, G₀W₀@r²SCAN quasiparticle energies with their ground state (10 atoms, 4 k-points, 2,010 bands, 260 eV screening cutoff): 5.3 min on 16 vCPUs (Intel Xeon).", "Our DFT code, r²SCAN single point with band energies, 2 runs (10 atoms, 108 k-points): 6 s (bands at 1 k-point) and 12 s (bands at 35 k-points) on 4 vCPUs (Intel Xeon)."]}}